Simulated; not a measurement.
{"defect": "P in place of Si", "passivant": "H", "place": "0.7 Å into the 4H-SiC from interface 1, the Si face, (0001), of 4H-SiC under nitrided SiO₂", "stack": "nitrided SiO₂ on the polar faces of 4H-SiC", "series": ["H beside P on the Si site of 4H-SiC in a stack of nitrided SiO₂ on the polar faces of 4H-SiC, by its depth at interface 1, the Si face, (0001), of 4H-SiC under nitrided SiO₂"], "model": "The clean cell has 283 atoms and is 11.1 × 11.1 Å in the plane. It repeats 15 Å of 4H-SiC and 12 Å of amorphous SiO₂, with no vacuum. In the plane the 4H-SiC has r²SCAN's lattice constant (a = 3.078 Å). The film is one small, fully bonded network of about 2.3 g/cm³, which stands in for the glass. It has five N atoms near interface 1, but its band edges and permittivity are taken as the pure oxide's. Interface 1 has six Si–O and five Si–N bonds to the film, with one C adatom on three Si. Interface 2 has three C–Si and three C–O bonds to the film, with eight threefold N atoms in place of C. The cell is one of 48 networks that were annealed by switching bonds under a model of springs, with three H atoms on chosen sorts of site. The learned potential PET-MAD relaxed the lowest, and r²SCAN chose among eight for a low energy, a clean gap, a small field in the channel and a usual density. The cell was aged until 47 anneals and pushes with PET-MAD proposed nothing that r²SCAN put 0.01 eV lower. r²SCAN then relaxed its atoms and its period. A real interface has many local structures, and this is only one.", "method": "Plane-wave PAW DFT in our DFT code, with waves that fade out about a cutoff of 510 eV and end at 561, the one k-point (¼, ¼, ¼) and 0.01 eV of Gaussian smearing. The meta-GGA r²SCAN and the screened hybrid HSE06 each relaxed all the atoms, at a fixed lattice. The learned potential PET-MAD, which knows no charge, relaxed 54 starts of the bare defect and 156 with the passivant, and proposed their forms. Rough neutral single points, and then the relaxed states' orbitals, suggested which charges could be stable with the Fermi level between about -1.6 and 4.7 eV on HSE06's scale below. No charge past ±4 was tried, nor past ±2 in a cell that differs from the clean one only by an O atom or an added H. r²SCAN relaxed the likeliest forms, and any that were built by rule, with the charge +3, +2, +1, 0 or −1 when bare and +4, +3, +2, +1 or 0 with the passivant. In each charge that the bare defect or the passivated one held, it also relaxed any new form among the lowest two that another learned potential found from those forms and 32 or more distortions. For the bare and the passivated defect that search had two rounds, whose starts and forms are counted together, repeats included. The second had more and other distortions, and handed up to twice as many forms to r²SCAN. Since the first binding energies suggested that the two cells had settled differently, each was then also started from the other's stable states, with the passivant taken out or put in as ions. HSE06 relaxed the lowest of them, and further starts. Each charge's lowest state was then solved again with a free spin and a search for lower electronic states. A charge counts only if it stays at the defect, and its periodic images are removed by this study's own solution of Komsa and Pasquarello's model for layered dielectrics. The single points are only of the charges that HSE06 holds. So small a cell can't show a shallow level. A layer's band edges are calculated apart, in the same functional on a k-mesh, and lined up by the potential at its inner atoms. They are the bulk material's, and lack a thin layer's confinement, though a monolayer's are those of the lone sheet. A crystal's have r²SCAN's shift from spin–orbit coupling, which nothing else has, and a glass's lie in the tails of its bands. No energy has vibrations or temperature.", "known_errors": "Against 10 measured activation energies of H₂'s reaction with dangling bonds and of the H's loss, with zero-point terms, HSE06 was 0.35 eV off on average (16% of their size). That missed our marks, but beat predicting no change between like cases. The others' mean misses were: HISS 0.36 eV (17%), r²SCAN 0.39 eV (18%). At the Si and Ge of a channel, its barriers counted from H₂ in the gas were on average 0.33 eV too low (21%), and its energies to free an H atom 0.48 eV too high (18%). Some of the measured barriers count from H₂ dissolved in the oxide, which could move that first error by 0.1 eV (6%) either way. Those are all in Si, SiGe, SiC or SiO₂, and no other material's, passivant's or step's energy was checked. r²SCAN's anharmonic X–H stretches were on average 2.6% from 12 measured ones, some of them on free surfaces. That failed our check, as it did no better between like cases than predicting no change. Against 10 measured levels of dangling bonds at Si and SiC under SiO₂, HSE06 was 0.58 eV off on average (28% of the gap). That failed our check, as it did no better between like cases than predicting no change. On Si its +1/0 levels were on average 0.31 eV too low (28%), and its 0/−1 levels 0.13 eV too high (12%). On SiC those of a C adatom over a second-layer C, which may not be the measured centre, were 2.01 eV too high (62%). On the hollow site, which was tried afterwards, its +1/0 level was 0.43 eV too low (13%), and its 0/−1 level 0.92 eV too high (28%). Against 46 measured levels of main-group defects in bulk crystals, placed in the middle of such stacks' channels, HSE06 gave a value for 43, and was 0.13 eV off on average (7% of the gap). That missed our marks, but beat predicting no change between like cases. Against 24 measured levels of transition metals placed likewise, HSE06 was 0.18 eV off on average (13% of the gap). That passed our check. Against 9 measured levels in insulators, which are less surely assigned, HSE06 gave a value for 7, and was 0.54 eV off on average (8% of the insulator's calculated gap), mostly too low. That missed our marks, but beat predicting no change between like cases. Against 36 measured valence offsets at insulators, HSE06 was 0.73 eV off on average (36% of their size), mostly too low. That missed our marks, but beat predicting no change between like cases. HSE06's isotropic hyperfine couplings were a median of 22% from 9 measured ones. That missed our marks, but beat predicting no change between like cases. A 4×4 k-mesh moved r²SCAN's formation energies of seven defects by up to 0.03 eV (about 1%) in a stack on Si that is 12 Å wide, and a Si vacancy's by 0.18 eV (about 5%) in one of 11 Å. The search for forms had one round unless the method says two, and it can miss a lower one, above all in a glass. After one round, a harder search put some charge over 0.1 eV lower in r²SCAN in 18 of 70 random defects, by 0.55 eV on average (19% of those formation energies) and up to 1.3. After two, a third round did so in 8 of 50 others, by 0.47 eV on average (23% of those formation energies) and up to 1.0. A state with fewer than two unpaired electrons had our DFT code's light search for lower electronic states, and its standard one lowered none of 180 such states. In 139 defects, VASP's r²SCAN levels on the same structures differed by 0.02 eV on average (0.8% of the first layer's HSE06 gap). In 73 cases drawn at random, a wider search from another seed found a passivated form over 0.1 eV lower in r²SCAN for 21, by up to 3.44 eV (74% of its binding energy). In 69 cases, VASP's r²SCAN binding energy on the same structures differed by 0.03 eV on average (0.5%).", "notes": ["The lone interstitial: In HSE06's charge +1 it brings the new bonds Si106–H284 and C121–H284. In HSE06's charge −1 it brings the new bonds Si76–H284, Si81–H284, Si87–H284 and Si116–H284.", "Bare: At a level outside the gap of 4H-SiC, one of the two charges would in time give its carrier to those bands. It stays at the defect here, since this thin cell's gap is wider or its own atoms hold it.", "With the passivant: The defect may have further levels in its own layer's wider gap, since a charge whose orbital lies in the bands of 4H-SiC can't be kept on it here.", "With the passivant: In charge +1 it lies 0.5 Å into the amorphous SiO₂ from interface 1, the Si face, (0001), of 4H-SiC under nitrided SiO₂.", "The interstitial H that some binding energies count from isn't at the named place in every charge. In HSE06 its charge −1 lies 7.1 Å into the 4H-SiC."], "conventions": "Edges, levels and orbitals count from each functional's own valence edge of 4H-SiC, where that layer comes nearest to the bare defect, though a lone interstitial inside that layer counts from the edge at its own place. A built-in field makes that edge vary with depth, which moves any energy that changes the charge. A binding energy is what it takes to remove the passivant, and a reaction energy is negative where passivation gives energy off. An energy at an edge or at mid-gap has the Fermi level there in 4H-SiC, and each defect in its lowest held charge. Atoms keep their numbers in the clean stack, added ones follow those, and z runs across the layers. Each near atom is at its periodic image nearest the defect, so a bond may cross the cell's edge. An IAO charge is an atom's charge in our DFT code's intrinsic atomic orbitals.", "band_edges_eV": {"HSE06": {"4H-SiC": {"valence": 0.0, "conduction": 3.13}, "amorphous SiO₂": {"valence": -2.55, "conduction": 4.92}}, "HISS": {"4H-SiC": {"valence": 0.0, "conduction": 3.67}, "amorphous SiO₂": {"valence": -2.93, "conduction": 5.61}}, "TASK": {"4H-SiC": {"valence": 0.0, "conduction": 2.96}, "amorphous SiO₂": {"valence": -2.39, "conduction": 6.11}}, "r²SCAN": {"4H-SiC": {"valence": 0.0, "conduction": 2.6}, "amorphous SiO₂": {"valence": -2.12, "conduction": 4.24}}, "G₀W₀ from HSE06, in the bulk crystal, on HSE06's scale, with no like correction to the defect's levels": {"known_error": "G₀W₀'s edges aren't shown to be better than the hybrids'. It has no vertex terms or vibrations, its gap of Si is 1.41 eV, or 26% over the 1.12 measured at room temperature, and a start from r²SCAN made seven crystals' gaps 6 to 15% narrower.", "4H-SiC": {"valence": -0.68, "conduction": 3.01}}}, "binding_energy_eV": {"against a free H atom": {"with both in charge +1": {"HSE06": 1.23, "HISS": 1.17, "r²SCAN": 1.42}, "at the valence edge": {"HSE06": 3.22, "HISS": 3.52, "r²SCAN": 2.82}, "at mid-gap": {"HSE06": 2.71, "HISS": 2.65, "r²SCAN": 3.03}, "at the conduction edge": {"HSE06": 4.28, "HISS": 4.49, "r²SCAN": 4.33}}, "against interstitial H, as found at one place 4.9 Å into the 4H-SiC": {"at mid-gap, where HSE06 gives that the charge +1": {"HSE06": 2.63, "r²SCAN": 3.01}, "at the conduction edge, where HSE06 gives that the charge −1": {"HSE06": 3.06, "r²SCAN": 3.18}}}, "reaction_energy_at_mid-gap_eV": {"exchanging atoms with H₂ molecules": {"HSE06": -0.45, "HISS": -0.39, "r²SCAN": -0.7}}, "effect on the gap of 4H-SiC": {"bare, it has the charge +1 across the gap, as a fixed charge or an ionised donor; with the passivant, it has a deep level in the gap": ["HSE06", "HISS", "r²SCAN"], "bare, it has a deep level in the gap; with the passivant, it has a deep level in the gap": ["TASK"]}, "lowest_held_charges_as_the_Fermi_level_rises_through_that_gap": {"bare": {"HSE06": ["+1"], "HISS": ["+1"], "TASK": ["+1", "−1"], "r²SCAN": ["+1"]}, "passivated": {"HSE06": ["+2", "0"], "HISS": ["+2", "0"], "TASK": ["+2", "0"], "r²SCAN": ["+2", "0"]}}, "charge_transition_levels_eV": {"bare": {"+1/−1": {"HSE06": 3.22, "HISS": 3.69, "TASK": 2.86}}, "passivated": {"+2/+1, which are never the lowest together in HSE06": {"HSE06": 1.99, "HISS": 2.35, "TASK": 1.32, "r²SCAN": 1.41}, "+2/0": {"HSE06": 1.04, "HISS": 1.35, "TASK": 0.45, "r²SCAN": 0.55}, "+1/0, which are never the lowest together in HSE06": {"HSE06": 0.09, "HISS": 0.36, "TASK": -0.42, "r²SCAN": -0.32}}}, "agreement_of_the_functionals": {"spread_of_the_binding_energy_at_mid-gap": "0.38 eV, or 14% of HSE06's binding energy", "all_give_the_reaction_with_the_elements_one_sign": true}, "bare_at_mid-gap_in_HSE06": [{"charge": "+1", "net_spin_moment_mu_B": 0, "atoms": [{"atom": "P284", "bonds_angstrom": {"N185": 1.689, "C165": 1.81, "C156": 1.828, "C151": 1.844}, "bond_angles_degrees": [103.9, 108.3, 108.8, 109.3, 110.4, 115.8], "iao_charge": 1.4}], "new_bonds_angstrom": {"C151–P284": 1.84, "C156–P284": 1.83, "C165–P284": 1.81, "N185–P284": 1.69}, "largest_move_of_a_host_atom_angstrom": {"within 5 Å": 0.11, "beyond": 0.05}, "included_correction_for_periodic_images_eV": 0.09}], "passivated_in_HSE06": [{"charge": "+2", "net_spin_moment_mu_B": 0, "atoms": [{"atom": "P284", "bonds_angstrom": {"N185": 1.708, "C165": 1.801, "C156": 1.824, "C151": 1.833}, "bond_angles_degrees": [102.2, 107.2, 109.6, 110.1, 110.8, 116.6], "iao_charge": 1.4}, {"atom": "H285", "bonds_angstrom": {"N189": 1.035}, "iao_charge": 0.33}], "new_bonds_angstrom": {"C151–P284": 1.83, "C156–P284": 1.82, "C165–P284": 1.8, "N185–P284": 1.71, "N189–H285": 1.03}, "largest_move_of_a_host_atom_angstrom": {"within 5 Å": 0.15, "beyond": 0.07}, "included_correction_for_periodic_images_eV": 0.43}, {"charge": "+1", "net_spin_moment_mu_B": 1, "atoms": [{"atom": "P284", "bonds_angstrom": {"C165": 1.807, "C151": 1.82, "C156": 1.823}, "bond_angles_degrees": [111.3, 114.5, 115.4], "iao_charge": 0.93}, {"atom": "H285", "bonds_angstrom": {"N185": 1.013}, "iao_charge": 0.33}], "new_bonds_angstrom": {"C151–P284": 1.82, "C156–P284": 1.82, "C165–P284": 1.81, "N185–H285": 1.01}, "largest_move_of_a_host_atom_angstrom": {"within 5 Å": 0.58, "beyond": 0.13}, "hirshfeld_spins": {"P284": 0.44, "N185": 0.15}, "hyperfine_couplings_MHz": [{"atom": "P284", "isotope": "P-31", "isotropic": 1346.8, "principal_values": [1126.4, 1129.4, 1784.5]}, {"atom": "N185", "isotope": "N-14", "isotropic": 44.4, "principal_values": [35.3, 35.4, 62.4]}, {"atom": "Si136", "isotope": "Si-29", "isotropic": -41.3, "principal_values": [-48.7, -38.0, -37.1]}, {"atom": "H285", "isotope": "H-1", "isotropic": -10.7, "principal_values": [-23.9, -13.5, 5.2]}], "localised_orbitals": [{"eV": 0.34, "spin": "up", "filling": 1.0, "share_on_the_near_atoms": 0.82, "largest_shares": {"P284": 0.35, "N185": 0.14, "C151": 0.08, "C165": 0.06}}, {"eV": 2.1, "spin": "down", "filling": 0.0, "share_on_the_near_atoms": 0.82, "largest_shares": {"P284": 0.37, "N185": 0.12, "C151": 0.06}}], "included_correction_for_periodic_images_eV": 0.1}, {"charge": "0", "net_spin_moment_mu_B": 0, "atoms": [{"atom": "P284", "bonds_angstrom": {"N185": 1.673, "C156": 1.813, "C165": 1.816, "C151": 1.832}, "bond_angles_degrees": [105.9, 107.5, 107.5, 108.3, 110.7, 116.9], "iao_charge": 1.42}, {"atom": "H285", "bonds_angstrom": {"Si166": 1.479}, "iao_charge": -0.11}, {"atom": "Si166", "bonds_angstrom": {"H285": 1.479, "C152": 1.863, "C159": 1.872, "C151": 1.915}, "bond_angles_degrees": [105.6, 107.9, 108.7, 109.6, 111.8, 113.3], "iao_charge": 0.9, "iao_charge_in_the_clean_stack": 1.0}, {"atom": "C181", "bonds_angstrom": {"H182": 1.095, "Si211": 1.991, "Si178": 2.007, "Si168": 2.024}, "bond_angles_degrees": [82.2, 104.1, 106.6, 109.5, 109.7, 137.2], "iao_charge": -0.87, "iao_charge_in_the_clean_stack": -0.79}], "new_bonds_angstrom": {"C151–P284": 1.83, "C156–P284": 1.81, "C165–P284": 1.82, "Si166–H285": 1.48, "C181–Si211": 1.99, "N185–P284": 1.67}, "broken_bonds_angstrom": {"Si166–C181": 3.3}, "largest_move_of_a_host_atom_angstrom": {"within 5 Å": 1.15, "beyond": 0.31}, "included_correction_for_periodic_images_eV": -0.02, "near_atoms_angstrom": {"C151": [0.9, 0.2, -1.26], "H285": [-0.46, 1.49, 0.7], "P284": [0.46, -1.49, -0.7], "Si166": [-0.42, 1.49, -0.78], "N185": [0.47, -1.76, 0.95], "C165": [-1.2, -1.86, -1.33], "C159": [-2.12, 1.03, -1.42], "O251": [-2.83, -0.46, 0.87], "C156": [1.68, -2.63, -1.39], "C152": [0.03, 3.15, -1.5], "H182": [0.01, 3.32, 1.35], "Si195": [1.9, -2.75, 1.54], "Si150": [-1.24, -1.9, -3.27], "Si179": [-1.69, -3.61, -0.76], "O268": [-3.39, 2.07, 0.86], "Si174": [3.43, -2.15, -0.8], "Si168": [1.55, 3.81, -0.65], "C181": [0.28, 4.27, 0.86], "Si141": [1.72, -2.67, -3.28], "Si178": [-1.03, 4.43, -0.65], "Si171": [1.34, -4.41, -0.69], "Si211": [0.44, -5.32, 2.14]}}], "hydrogen's_vibrations_in_r²SCAN": {"charge": "0", "stretches_with_only_that_bond's_atoms_moving_per_cm": [{"bond": "Si166–H285", "length_angstrom": 1.478, "with_H": {"harmonic": 2238, "anharmonic_fundamental": 2171}, "with_D": {"harmonic": 1611, "anharmonic_fundamental": 1576}}], "harmonic_modes_of_its_H_with_all_other_atoms_held_per_cm": [783, 821, 2205], "their_zero_point_energy_eV": {"H": 0.236, "D": 0.167}}, "higher_forms_with_the_passivant": {"charge +2": {"HSE06": [{"eV_higher": 0.22, "net_spin_moment_mu_B": 0, "new_bonds_angstrom": {"C151–P284": 1.83, "C156–P284": 1.85, "C165–P284": 1.79, "N185–P284": 1.67, "N185–H285": 1.02, "Si195–O241": 1.8}, "broken_bonds_angstrom": {"N185–Si195": 3.87}}], "r²SCAN": [{"eV_higher": 0.09, "net_spin_moment_mu_B": 0, "new_bonds_angstrom": {"C151–P284": 1.83, "C156–P284": 1.85, "C165–P284": 1.8, "N185–P284": 1.68, "N185–H285": 1.02, "Si195–O241": 1.8}, "broken_bonds_angstrom": {"N185–Si195": 3.87}}, {"eV_higher": 0.36, "net_spin_moment_mu_B": 0, "new_bonds_angstrom": {"C151–P284": 1.84, "C156–P284": 1.83, "C165–P284": 1.82, "N185–P284": 1.71, "N186–H285": 1.03}}, {"eV_higher": 0.4, "net_spin_moment_mu_B": 0, "new_bonds_angstrom": {"C151–P284": 1.81, "C156–P284": 1.8, "C165–P284": 1.79, "N185–P284": 1.88, "N185–H285": 1.03}}, {"eV_higher": 0.84, "net_spin_moment_mu_B": 0, "new_bonds_angstrom": {"C151–P284": 1.83, "C156–P284": 1.84, "C165–P284": 1.81, "N185–P284": 1.7, "Si195–O278": 2.0, "O255–H285": 0.97}}, {"eV_higher": 0.89, "net_spin_moment_mu_B": 0, "new_bonds_angstrom": {"C151–P284": 1.85, "C156–P284": 1.83, "C165–P284": 1.8, "N185–P284": 1.7, "O237–H285": 0.99}}, {"eV_higher": 1.09, "net_spin_moment_mu_B": 0, "new_bonds_angstrom": {"C151–P284": 1.84, "C151–H285": 1.11, "C156–P284": 1.83, "C165–P284": 1.82, "N185–P284": 1.68}, "broken_bonds_angstrom": {"Si136–C151": 3.27}}]}, "charge +1": {"r²SCAN": [{"eV_higher": 0.38, "net_spin_moment_mu_B": 1, "new_bonds_angstrom": {"C151–P284": 1.83, "C156–P284": 1.85, "C165–P284": 1.8, "N185–P284": 1.68, "N185–H285": 1.02, "Si195–O241": 1.63}, "broken_bonds_angstrom": {"Si173–O241": 2.74, "N185–Si195": 3.91}}, {"eV_higher": 0.54, "net_spin_moment_mu_B": 1, "new_bonds_angstrom": {"C151–P284": 1.83, "C156–P284": 1.85, "C165–P284": 1.8, "N185–P284": 1.68, "N185–H285": 1.02}, "broken_bonds_angstrom": {"N185–Si195": 3.56}}, {"eV_higher": 0.88, "net_spin_moment_mu_B": 1, "new_bonds_angstrom": {"C151–P284": 1.85, "C156–P284": 1.81, "C165–P284": 1.81, "N185–P284": 1.7, "N189–H285": 1.02}, "broken_bonds_angstrom": {"Si171–N189": 2.55}}, {"eV_higher": 2.06, "net_spin_moment_mu_B": 1, "new_bonds_angstrom": {"C151–P284": 1.86, "C156–P284": 1.83, "C165–P284": 1.82, "N185–P284": 1.71}}]}, "charge 0": {"r²SCAN": [{"eV_higher": 1.46, "net_spin_moment_mu_B": 0, "new_bonds_angstrom": {"C151–P284": 1.88, "C156–P284": 1.9, "C165–P284": 1.87, "N185–H285": 1.01}}, {"eV_higher": 1.8, "net_spin_moment_mu_B": 0, "new_bonds_angstrom": {"C151–P284": 1.85, "C156–P284": 1.93, "C165–P284": 1.82, "N185–P284": 1.57, "Si195–H285": 1.44}, "broken_bonds_angstrom": {"N185–Si195": 3.11}}, {"eV_higher": 1.88, "net_spin_moment_mu_B": 0, "new_bonds_angstrom": {"C151–P284": 1.83, "C156–P284": 1.82, "C165–P284": 1.81, "N185–H285": 1.01}}, {"eV_higher": 2.54, "net_spin_moment_mu_B": 0, "new_bonds_angstrom": {"C151–P284": 1.89, "C156–P284": 1.87, "C165–P284": 2.04, "N185–P284": 1.74, "P284–H285": 1.47}}]}}, "charges_tried_and_not_held_with_the_passivant": {"r²SCAN": {"+4": "a hole lay in the stack's own filled states, wholly or in part", "+3": "a hole lay in the stack's own filled states, wholly or in part"}}, "run_times": ["r²SCAN relaxation in our DFT code, 20 runs (283 to 284 atoms): 42 to 168 s each on 16 vCPUs (AMD EPYC).", "search of the defect's forms with the learned potential PET-MAD, 6 runs (283 to 284 atoms): 410 to 1,523 s each on 16 vCPUs (AMD EPYC).", "r²SCAN single point with a search for lower states in our DFT code, 4 runs (283 to 284 atoms): 96 to 129 s each on 16 vCPUs (AMD EPYC).", "r²SCAN rough single points on the proposed forms in our DFT code, 16 runs (283 to 284 atoms): 34 to 212 s each on 16 vCPUs (AMD EPYC, AMD EPYC 9755, Intel Xeon, Intel Xeon 6975P-C, Intel Xeon Platinum 8259CL).", "r²SCAN relaxation in our DFT code, 47 runs (283 to 284 atoms): 10 to 40 s each on one H100.", "relaxations with a learned potential, and not DFT, 15 runs (283 to 284 atoms): 7 to 16 s each on one shared H100.", "r²SCAN single point with a search for lower states in our DFT code, 6 runs (283 to 284 atoms): 11 to 17 s each on one H100.", "HSE06 relaxation in our DFT code, 6 runs (283 to 284 atoms): 188 to 584 s each on 16 vCPUs (AMD EPYC).", "HSE06 single point with a search for lower states in our DFT code, 7 runs (283 to 284 atoms): 31 to 48 s each on one H100.", "HSE06 relaxation in our DFT code, 10 runs (283 to 284 atoms): 15 to 76 s each on one H100.", "HISS single point with a search for lower states in our DFT code, 5 runs (283 to 284 atoms): 46 to 69 s each on one H100.", "HISS single point with a search for lower states in our DFT code (283 atoms): 56 s on one H200.", "TASK single point with a search for lower states in our DFT code, 5 runs (283 to 284 atoms): 11 to 21 s each on one H100.", "TASK single point with a search for lower states in our DFT code (283 atoms): 86 s on 16 vCPUs (AMD EPYC).", "r²SCAN displacements of hydrogen in our DFT code (284 atoms): 514 s on 16 vCPUs (Intel Xeon 6975P-C).", "HSE06 relaxation in our DFT code (284 atoms): 21 s on one H200.", "HSE06 single point with a search for lower states in our DFT code, 2 runs (284 atoms): 29 to 39 s each on one H200."]}